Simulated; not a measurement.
{"series": "A free film of a compound in the phase monoclinic (P2₁/c) with (011) faces, 8 layers of cations thick, at its crystal's own lattice, with 1 × (H2O taken up) on each face of the cell", "what_changes": "the compound", "about": "These values are gathered from the members' own records, and the series may have further members that aren't given here. A pair of members is compared in the methods that have both. The methods disagree on it if two put it in opposite orders, each by more than any stated margin, and it's otherwise too close to tell if one is within that margin. Signs are counted likewise. A percentage is null where the mean size is within the margin. Agreement between methods doesn't show that they're right.", "quantities": [{"quantity": "the mean surface energy of its two faces, against free H2O at 0 K, in J/m²", "methods_and_checks": ["Single points, in VASP unless another code is named, on r²SCAN+rVV10 structures that the learned potential PET-MAD searched, at 0 K with static nuclei. One-shot HSE06 is HSE06's energy and levels on r²SCAN+rVV10's orbitals, without self-consistency. r²SCAN+rVV10's adsorption energies of water, with no vibrations, against 10 heats measured on oxides' powders: 39% off on average (our mark is 25%), and 10 are too large in size; the changes between them are 59% off (mark 50%), and 26 of 33 go the right way. This missed our marks. r²SCAN+rVV10's adsorption energies of water and ammonia, with no vibrations, against 6 from thermal desorption off single faces of TiO2 and MgO: 24% off on average (our mark is 25%), and 5 are too large in size; the changes between them are 40% off (mark 50%), and 6 of 6 go the right way. This met our marks. r²SCAN+rVV10's surface energies with water, against 7 measured on powders: 62% off on average (our mark is 25%), and 0 are too large in size; the changes between them are 92% off (mark 50%), and 13 of 17 go the right way. This missed our marks. A search with twice the effort, from another seed, found a lower form, by over 0.02 J/m², in 3 of 34 films with an ending or moved ions that keep their phase. The largest gain was 0.09 J/m², or 8% of their mean surface energy. The records give the forms so found, but a film with no such start may have missed as much."], "members": [{"member": "HfO2", "r²SCAN+rVV10": 0.926, "r²SCAN": 0.739, "PBEsol": 0.697, "LDA": 0.772, "one-shot HSE06": 0.653}, {"member": "ZrO2", "r²SCAN+rVV10": 0.866, "r²SCAN": 0.693, "PBEsol": 0.653, "LDA": 0.726, "one-shot HSE06": 0.613}, {"member": "Hf0.5Zr0.5O2", "r²SCAN+rVV10": 0.895, "r²SCAN": 0.715, "PBEsol": 0.674, "LDA": 0.748, "one-shot HSE06": 0.632}], "agreement": {"margin": 0.02, "all methods": {"on_each_member's_sign": {"agree": 3, "disagree": 0}, "on_each_pair's_order": {"agree": 2, "disagree": 0, "too_close_to_tell": 1}}, "r²SCAN against r²SCAN+rVV10": {"on_each_member's_sign": {"agree": 3, "disagree": 0}, "on_each_pair's_order": {"agree": 3, "disagree": 0}, "mean_difference": -0.18, "mean_absolute_difference_as_percent_of_the_mean_size": 20.1, "mean_absolute_difference_in_changes_between_members_as_percent_of_their_mean_size": 23.3}, "PBEsol against r²SCAN+rVV10": {"on_each_member's_sign": {"agree": 3, "disagree": 0}, "on_each_pair's_order": {"agree": 3, "disagree": 0}, "mean_difference": -0.221, "mean_absolute_difference_as_percent_of_the_mean_size": 24.7, "mean_absolute_difference_in_changes_between_members_as_percent_of_their_mean_size": 26.7}, "LDA against r²SCAN+rVV10": {"on_each_member's_sign": {"agree": 3, "disagree": 0}, "on_each_pair's_order": {"agree": 3, "disagree": 0}, "mean_difference": -0.147, "mean_absolute_difference_as_percent_of_the_mean_size": 16.4, "mean_absolute_difference_in_changes_between_members_as_percent_of_their_mean_size": 23.3}, "one-shot HSE06 against r²SCAN+rVV10": {"on_each_member's_sign": {"agree": 3, "disagree": 0}, "on_each_pair's_order": {"agree": 2, "disagree": 0, "too_close_to_tell": 1}, "mean_difference": -0.263, "mean_absolute_difference_as_percent_of_the_mean_size": 29.4, "mean_absolute_difference_in_changes_between_members_as_percent_of_their_mean_size": 33.3}}}, {"quantity": "the film's energy over the compound's usual crystal, against free H2O at 0 K, in meV per cation", "methods_and_checks": ["Single points, in VASP unless another code is named, on r²SCAN+rVV10 structures that the learned potential PET-MAD searched, at 0 K with static nuclei. One-shot HSE06 is HSE06's energy and levels on r²SCAN+rVV10's orbitals, without self-consistency. r²SCAN+rVV10's adsorption energies of water, with no vibrations, against 10 heats measured on oxides' powders: 39% off on average (our mark is 25%), and 10 are too large in size; the changes between them are 59% off (mark 50%), and 26 of 33 go the right way. This missed our marks. r²SCAN+rVV10's adsorption energies of water and ammonia, with no vibrations, against 6 from thermal desorption off single faces of TiO2 and MgO: 24% off on average (our mark is 25%), and 5 are too large in size; the changes between them are 40% off (mark 50%), and 6 of 6 go the right way. This met our marks. r²SCAN+rVV10's surface energies with water, against 7 measured on powders: 62% off on average (our mark is 25%), and 0 are too large in size; the changes between them are 92% off (mark 50%), and 13 of 17 go the right way. This missed our marks. A search with twice the effort, from another seed, found a lower form, by over 0.02 J/m², in 3 of 34 films with an ending or moved ions that keep their phase. The largest gain was 0.09 J/m², or 8% of their mean surface energy. The records give the forms so found, but a film with no such start may have missed as much."], "members": [{"member": "HfO2", "r²SCAN+rVV10": 269.4, "r²SCAN": 214.9, "PBEsol": 202.7, "LDA": 224.4, "one-shot HSE06": 189.8}, {"member": "ZrO2", "r²SCAN+rVV10": 256.3, "r²SCAN": 205.1, "PBEsol": 193.3, "LDA": 215.0, "one-shot HSE06": 181.5}, {"member": "Hf0.5Zr0.5O2", "r²SCAN+rVV10": 262.5, "r²SCAN": 209.6, "PBEsol": 197.8, "LDA": 219.5, "one-shot HSE06": 185.3}], "agreement": {"margin": 3.0, "all methods": {"on_each_member's_sign": {"agree": 3, "disagree": 0}, "on_each_pair's_order": {"agree": 3, "disagree": 0}}, "r²SCAN against r²SCAN+rVV10": {"on_each_member's_sign": {"agree": 3, "disagree": 0}, "on_each_pair's_order": {"agree": 3, "disagree": 0}, "mean_difference": -52.9, "mean_absolute_difference_as_percent_of_the_mean_size": 20.1, "mean_absolute_difference_in_changes_between_members_as_percent_of_their_mean_size": 25.2}, "PBEsol against r²SCAN+rVV10": {"on_each_member's_sign": {"agree": 3, "disagree": 0}, "on_each_pair's_order": {"agree": 3, "disagree": 0}, "mean_difference": -64.8, "mean_absolute_difference_as_percent_of_the_mean_size": 24.7, "mean_absolute_difference_in_changes_between_members_as_percent_of_their_mean_size": 28.2}, "LDA against r²SCAN+rVV10": {"on_each_member's_sign": {"agree": 3, "disagree": 0}, "on_each_pair's_order": {"agree": 3, "disagree": 0}, "mean_difference": -43.1, "mean_absolute_difference_as_percent_of_the_mean_size": 16.4, "mean_absolute_difference_in_changes_between_members_as_percent_of_their_mean_size": 28.2}, "one-shot HSE06 against r²SCAN+rVV10": {"on_each_member's_sign": {"agree": 3, "disagree": 0}, "on_each_pair's_order": {"agree": 3, "disagree": 0}, "mean_difference": -77.2, "mean_absolute_difference_as_percent_of_the_mean_size": 29.4, "mean_absolute_difference_in_changes_between_members_as_percent_of_their_mean_size": 36.6}}}, {"quantity": "the film's gap, in eV", "methods_and_checks": ["Single points, in VASP unless another code is named, on r²SCAN+rVV10 structures that the learned potential PET-MAD searched, at 0 K with static nuclei. One-shot HSE06 is HSE06's energy and levels on r²SCAN+rVV10's orbitals, without self-consistency. The crystals' ionisation energies in HSE06, one-shot or self-consistent, against 9 from photoemission on oxides and GaN: 7% off on average (our mark is 10%), and 3 are too large in size; the changes between them are 71% off (mark 50%), and 24 of 27 go the right way. This missed our marks. A search with twice the effort, from another seed, found a lower form, by over 0.02 J/m², in 3 of 34 films with an ending or moved ions that keep their phase. The largest gain was 0.09 J/m², or 8% of their mean surface energy. The records give the forms so found, but a film with no such start may have missed as much. With hydrogen on the faces, the levels depend on which of several nearly tied arrangements is lowest. In 33 of our first 94 watered films with several forms, those within 0.1 eV of each other differed by over 0.5 eV in the vacuum's step, and by up to 1.9 eV, or 30% of an ionisation energy. One-shot gaps are wider than self-consistent ones by 10% in TiO2, 32% in CeO2, and within 5% of them in our other compounds that had both."], "members": [{"member": "HfO2", "r²SCAN+rVV10": 4.69, "one-shot HSE06": 5.91}, {"member": "ZrO2", "r²SCAN+rVV10": 4.28, "one-shot HSE06": 5.46}, {"member": "Hf0.5Zr0.5O2", "r²SCAN+rVV10": 4.38, "one-shot HSE06": 5.59}], "agreement": {"margin": 0.05, "one-shot HSE06 against r²SCAN+rVV10": {"on_each_member's_sign": {"agree": 3, "disagree": 0}, "on_each_pair's_order": {"agree": 3, "disagree": 0}, "mean_difference": 1.2, "mean_absolute_difference_as_percent_of_the_mean_size": 27.0, "mean_absolute_difference_in_changes_between_members_as_percent_of_their_mean_size": 9.8}}}, {"quantity": "the crystal's ionisation energy through the film's faces, as their mean, in eV", "methods_and_checks": ["Single points, in VASP unless another code is named, on r²SCAN+rVV10 structures that the learned potential PET-MAD searched, at 0 K with static nuclei. One-shot HSE06 is HSE06's energy and levels on r²SCAN+rVV10's orbitals, without self-consistency. The crystals' ionisation energies in HSE06, one-shot or self-consistent, against 9 from photoemission on oxides and GaN: 7% off on average (our mark is 10%), and 3 are too large in size; the changes between them are 71% off (mark 50%), and 24 of 27 go the right way. This missed our marks. A search with twice the effort, from another seed, found a lower form, by over 0.02 J/m², in 3 of 34 films with an ending or moved ions that keep their phase. The largest gain was 0.09 J/m², or 8% of their mean surface energy. The records give the forms so found, but a film with no such start may have missed as much. With hydrogen on the faces, the levels depend on which of several nearly tied arrangements is lowest. In 33 of our first 94 watered films with several forms, those within 0.1 eV of each other differed by over 0.5 eV in the vacuum's step, and by up to 1.9 eV, or 30% of an ionisation energy. One-shot gaps are wider than self-consistent ones by 10% in TiO2, 32% in CeO2, and within 5% of them in our other compounds that had both."], "members": [{"member": "HfO2", "r²SCAN+rVV10": 6.21, "one-shot HSE06": 6.95}, {"member": "ZrO2", "r²SCAN+rVV10": 6.16, "one-shot HSE06": 6.89}, {"member": "Hf0.5Zr0.5O2", "r²SCAN+rVV10": 6.17, "one-shot HSE06": 6.91}], "agreement": {"margin": 0.05, "one-shot HSE06 against r²SCAN+rVV10": {"on_each_member's_sign": {"agree": 3, "disagree": 0}, "on_each_pair's_order": {"agree": 0, "disagree": 0, "too_close_to_tell": 3}, "mean_difference": 0.737, "mean_absolute_difference_as_percent_of_the_mean_size": 11.9, "mean_absolute_difference_in_changes_between_members_as_percent_of_their_mean_size": null}}}, {"quantity": "the energy of the change from the bare film, against free H2O at 0 K, in eV for each (H2O taken up)", "methods_and_checks": ["Single points, in VASP unless another code is named, on r²SCAN+rVV10 structures that the learned potential PET-MAD searched, at 0 K with static nuclei. One-shot HSE06 is HSE06's energy and levels on r²SCAN+rVV10's orbitals, without self-consistency. r²SCAN+rVV10's adsorption energies of water, with no vibrations, against 10 heats measured on oxides' powders: 39% off on average (our mark is 25%), and 10 are too large in size; the changes between them are 59% off (mark 50%), and 26 of 33 go the right way. This missed our marks. r²SCAN+rVV10's adsorption energies of water and ammonia, with no vibrations, against 6 from thermal desorption off single faces of TiO2 and MgO: 24% off on average (our mark is 25%), and 5 are too large in size; the changes between them are 40% off (mark 50%), and 6 of 6 go the right way. This met our marks. r²SCAN+rVV10's surface energies with water, against 7 measured on powders: 62% off on average (our mark is 25%), and 0 are too large in size; the changes between them are 92% off (mark 50%), and 13 of 17 go the right way. This missed our marks. A search with twice the effort, from another seed, found a lower form, by over 0.02 J/m², in 3 of 34 films with an ending or moved ions that keep their phase. The largest gain was 0.09 J/m², or 8% of their mean surface energy. The records give the forms so found, but a film with no such start may have missed as much."], "members": [{"member": "HfO2", "r²SCAN+rVV10": -2.46, "r²SCAN": -2.357, "PBEsol": -2.181, "LDA": -2.468, "one-shot HSE06": -2.237}, {"member": "ZrO2", "r²SCAN+rVV10": -2.215, "r²SCAN": -2.121, "PBEsol": -1.982, "LDA": -2.279, "one-shot HSE06": -2.066}, {"member": "Hf0.5Zr0.5O2", "r²SCAN+rVV10": -2.331, "r²SCAN": -2.233, "PBEsol": -2.075, "LDA": -2.367, "one-shot HSE06": -2.147}], "agreement": {"margin": 0.03, "all methods": {"on_each_member's_sign": {"agree": 3, "disagree": 0}, "on_each_pair's_order": {"agree": 3, "disagree": 0}}, "r²SCAN against r²SCAN+rVV10": {"on_each_member's_sign": {"agree": 3, "disagree": 0}, "on_each_pair's_order": {"agree": 3, "disagree": 0}, "mean_difference": 0.0983, "mean_absolute_difference_as_percent_of_the_mean_size": 4.2, "mean_absolute_difference_in_changes_between_members_as_percent_of_their_mean_size": 3.7}, "PBEsol against r²SCAN+rVV10": {"on_each_member's_sign": {"agree": 3, "disagree": 0}, "on_each_pair's_order": {"agree": 3, "disagree": 0}, "mean_difference": 0.256, "mean_absolute_difference_as_percent_of_the_mean_size": 11.0, "mean_absolute_difference_in_changes_between_members_as_percent_of_their_mean_size": 18.8}, "LDA against r²SCAN+rVV10": {"on_each_member's_sign": {"agree": 3, "disagree": 0}, "on_each_pair's_order": {"agree": 3, "disagree": 0}, "mean_difference": -0.036, "mean_absolute_difference_as_percent_of_the_mean_size": 1.5, "mean_absolute_difference_in_changes_between_members_as_percent_of_their_mean_size": 22.9}, "one-shot HSE06 against r²SCAN+rVV10": {"on_each_member's_sign": {"agree": 3, "disagree": 0}, "on_each_pair's_order": {"agree": 3, "disagree": 0}, "mean_difference": 0.185, "mean_absolute_difference_as_percent_of_the_mean_size": 7.9, "mean_absolute_difference_in_changes_between_members_as_percent_of_their_mean_size": 30.2}}}, {"quantity": "the mean surface stress, in N/m", "methods_and_checks": ["Single points, in VASP unless another code is named, on r²SCAN+rVV10 structures that the learned potential PET-MAD searched, at 0 K with static nuclei. One-shot HSE06 is HSE06's energy and levels on r²SCAN+rVV10's orbitals, without self-consistency. It hasn't been checked against measurements. A search with twice the effort, from another seed, found a lower form, by over 0.02 J/m², in 3 of 34 films with an ending or moved ions that keep their phase. The largest gain was 0.09 J/m², or 8% of their mean surface energy. The records give the forms so found, but a film with no such start may have missed as much."], "members": [{"member": "HfO2", "r²SCAN+rVV10": 0.06}, {"member": "ZrO2", "r²SCAN+rVV10": -0.09}, {"member": "Hf0.5Zr0.5O2", "r²SCAN+rVV10": -0.03}]}]}